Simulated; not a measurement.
{"material": "amorphous Ge₄₆Ga₁₂As₁₁Se₃₁", "nominal_atomic_percent": {"As": 11.0, "Ga": 12.0, "Ge": 46.0, "Se": 31.0}, "how_its_cells_were_made": "A learned potential (a NEP) cooled 6 melts of about 100 atoms (starting temperature 1200 K) at 0.7 K/ps, under 0.3 GPa, and another, PET-MAD, annealed them. VASP, in r²SCAN+rVV10 without spin, then relaxed each glass's atoms and volume at 0 K. The melts were cooled under a load, which was chosen to bring six trial glasses near their measured densities. So fast a quench leaves more disorder than a real glass has, and the composition may really crystallise or unmix.", "cells": 6, "density": {"method": "The volume that VASP's r²SCAN+rVV10 gave after the learned potential's quench.", "known_error": "It was about 4% under the measured density in 32 chalcogenide glasses and films.", "g_per_cm3": 5.02}, "thermal_conductivity": {"method": "Calculated by the harmonic theory of Allen and Feldman, in r²SCAN+rVV10 without spin, by our plane-wave PAW DFT code. That relaxed each cell's atoms again at its volume, to 0.003 eV/Å, and found its force constants by perturbation theory, at 420 eV and Γ. They were interpolated to 4×4×4 wavevectors, with the long-ranged forces of the Born charges. Those forces are left out in cells 1, 2, 4, 5 and 6, where the filled and empty levels at that k-point, which may be a defect's, lie within 0.5 eV, and the levels there are smeared by 0.05 eV. A mode's diffusivity sums its couplings to the others by the heat flux, and we gave that sum's delta function a Gaussian's standard deviation of 0.49 to 0.52 meV, which is four spacings of the lower half of the modes. The modes have Bose–Einstein statistics, and the structure is frozen at every temperature. Anharmonicity, the long free paths of sound waves, any electrons' heat and a film's interfaces are left out.", "known_error": "It usually reads low, and it failed its check on changes. For about 35 chalcogenide glasses and films at room temperature, it gave a median of about 0.75 of the measured value, and 0.6 to 1.15 for eight in ten. Most bulk selenides read about 0.7, as did Ge₂Sb₂Te₅, the best-measured film, while one laboratory's films and two Te-rich glasses mostly read high. It followed the changes among bulk Ge–Ga–Se glasses, but among like tellurides it did worse than assuming none. Other temperatures are unchecked, and many such glasses soften or crystallise below 600 K.", "numerical_tests": "In tests on about ten chalcogenide cells, another k-point moved the value at 300 K by up to 4%, and the recommended 500 eV by about 1% at most. Leaving out the Born charges' forces lowered it by 2 to 6%. VASP's force constants, with our own sum, gave 7% more in one cell. Twice the atoms moved GeSe₂'s by −1 ± 3%.", "at_300_k_w_per_m_k": 0.257, "its_standard_error_over_the_cells": 0.003, "by_cell_at_300_k_w_per_m_k": {"1": 0.263, "2": 0.255, "3": 0.251, "4": 0.249, "5": 0.263, "6": 0.262}, "thermal_diffusivity_at_300_k_mm2_per_s": 0.162, "by_temperature_w_per_m_k": {"100 K": 0.22, "150 K": 0.241, "200 K": 0.25, "250 K": 0.254, "300 K": 0.257, "400 K": 0.26, "500 K": 0.261, "600 K": 0.262}}, "minimum_thermal_conductivity": {"method": "Cahill and Pohl's formula, for comparison, with the speeds of sound from Voigt's averages of VASP's r²SCAN+rVV10 elastic constants. For those a learned potential proposed how the ions follow a strain.", "known_error": "It reads high. For about 35 chalcogenides, the value at 300 K was a median 1.3 times the measured one, and 1.1 to 2.1 for eight in ten. Such cells' Young's moduli average about 14% under the measured ones, so the speeds are probably a little low.", "longitudinal_and_transverse_speeds_km_per_s": [3.51, 2.0], "at_300_k_w_per_m_k": 0.48, "at_high_temperature_w_per_m_k": 0.49}, "thermodynamics": {"method": "Our harmonic sums over the same r²SCAN+rVV10 modes of our DFT code, at constant volume.", "known_error": "They weren't checked against measurements. They leave out anharmonicity, expansion, the glass transition and the configurational entropy.", "heat_capacity_j_per_g_k": {"100 K": 0.222, "150 K": 0.272, "200 K": 0.296, "250 K": 0.309, "300 K": 0.316, "400 K": 0.324, "500 K": 0.328, "600 K": 0.33}, "vibrational_entropy_at_300_k_j_per_k_and_mole_of_atoms": 37.2, "zero_point_energy_mev_per_atom": 28.9}, "vibrations": {"method": "Our sums over the same harmonic r²SCAN+rVV10 modes and Allen–Feldman diffusivities of our DFT code, with the cells pooled. A participation ratio is 1 where all atoms share a mode's energy equally.", "known_error": "They weren't checked against measurements. In four cells of various glasses, VASP's wavenumbers agreed within about 5 cm⁻¹ (root mean square). So small a cell describes the lowest band poorly, and overstates a localised mode's participation ratio.", "columns": ["per cent of the modes", "their mean diffusivity in mm²/s", "per cent of the conductivity at 300 K", "their mean participation ratio at Γ", "per cent of the infrared intensity at Γ, by the Born charges of cell 3"], "by_wavenumber_per_cm": {"0 to 20": [0.5, 1.526, 4.7, 0.21, 0.1], "20 to 40": [3.6, 0.507, 11.8, 0.37, 1.2], "40 to 60": [8.3, 0.327, 17.6, 0.49, 1.7], "60 to 80": [11.4, 0.268, 19.8, 0.53, 4.2], "80 to 100": [11.4, 0.211, 15.6, 0.53, 4.4], "100 to 120": [7.8, 0.155, 7.7, 0.43, 4.9], "120 to 140": [3.9, 0.119, 2.9, 0.35, 4.9], "140 to 160": [4.8, 0.126, 3.8, 0.34, 4.7], "160 to 180": [6.0, 0.1, 3.7, 0.32, 8.4], "180 to 200": [6.5, 0.082, 3.3, 0.33, 9.7], "200 to 220": [7.3, 0.066, 2.9, 0.3, 15.5], "220 to 240": [8.2, 0.052, 2.5, 0.29, 15.1], "240 to 260": [8.6, 0.042, 2.1, 0.24, 11.8], "260 to 280": [7.6, 0.029, 1.3, 0.18, 9.1], "280 to 300": [3.8, 0.015, 0.3, 0.08, 4.5], "300 to 320": [0.4, 0.008, 0.0, 0.06, 0.0]}}, "run_times": ["r²SCAN+rVV10 relaxation, perturbation theory and Allen–Feldman sums in our DFT code, 5 runs (97 to 103 atoms): 826 to 3,354 s each on 16 vCPUs (AMD EPYC).", "r²SCAN+rVV10 relaxation, perturbation theory with a field and Allen–Feldman sums in our DFT code (97 atoms): 2,612 s on 16 vCPUs (AMD EPYC)."]}